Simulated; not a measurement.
{"title": "Selective deposition: the packing of a layer of SiMe₃(NMe₂) [(dimethylamino)trimethylsilane] on amorphous MoO₃ with 4.1 OH per nm² (a model of molybdenum's native oxide)", "series": [{"series": "Selective deposition: a layer of SiMe₃(NMe₂) [(dimethylamino)trimethylsilane] on each surface", "what_changes": "the surface"}, {"series": "Selective deposition: a layer of each inhibitor on amorphous MoO₃ with 4.1 OH per nm² (a model of molybdenum's native oxide)", "what_changes": "the inhibitor"}], "layer": "a layer of SiC₃H₉ from SiMe₃(NMe₂), held by Si–O bonds, in place of some of the face's H", "equation": "SiMe₃(NMe₂) + H* → SiC₃H₉* + C₂H₇N", "notation": "A star marks what is bound to the surface.", "method": {"slab": "The slab is a free film of fixed area, which a learned potential quenched from the melt, gave three split water molecules on top, and annealed. r²SCAN+rVV10 then relaxed it, and found no lower form in three anneals of 2 ps from 600 K. Its lower part is held, and its back is bare. For this record DFT relaxed all but the 43 held atoms of the slab's 105 (Mo₂₄H₆O₇₅), in a periodic cell of 13.00 by 13.00 Å at 120° (1.46 nm²) that is 30 Å high.", "dft": "Plane-wave PAW DFT, with a cutoff of 540 eV (around which the plane waves fade out), the Γ point alone, Gaussian smearing of 0.01 eV and a dipole correction. Each gas is one molecule in a box, at the same cutoff. Structures were converged on r²SCAN+rVV10's own forces, nearly always to 0.04 eV/Å, and to 0.1 unless a doubt says otherwise, by our optimiser, in which a learned potential only chooses the next point. Each energy is then a single point with a search for lower electronic states, magnetic ones included. The values in HSE06-D3(BJ), optB88-vdW, rev-vdW-DF2 and ωB97M-V are such single points on r²SCAN+rVV10's structures, and not those methods' own minima or saddles.", "form": "Its form is the product of a first reaction on the clean face: exchange of its NMe₂ with the face's O–H. Our rule on r²SCAN+rVV10's rates picked it as the likeliest to last, of the forms that were calculated.", "search": "Molecules were added one at a time, from 405 starts in all, which the potential PET-MAD (PET-MAD-S 1.6, learned from r²SCAN without spin), with D3(BJ) added, relaxed and ranked. In that search each took the lowest site that was left, and the earlier ones kept theirs, though DFT may have preferred other sites at each coverage. The best were also annealed from 450 K with a second learned potential. At each listed coverage DFT took a few steps from the best few of each search, and relaxed the lowest. A lower packing may exist."}, "known_errors": ["This method's transition states missed our check against measurements: r²SCAN+rVV10 put 18 of 19, mostly of small molecules on silicon and metals, lower against the gas than experiments do, and was off by 0.38 eV on average (76% of their mean size, or 3.7 decades in a rate at 250 °C), and rev-vdW-DF2 by 0.30 eV (59%). A second check judged r²SCAN+rVV10's mean errors by pass marks that we fixed beforehand. Its measurements are mostly of small molecules, and its desorptions mostly of weakly bound ones, near 200 K. The 55 free-energy barriers to desorption from metals were 22% off, mostly too high, which passes, but is no better than guessing one value for all (rev-vdW-DF2 was 30% off, mostly too low, and misses). Without Au and Ag r²SCAN+rVV10's error is 32%, which would miss. The 31 on bare oxides and graphite were 18% off, which passes (rev-vdW-DF2 was 29% off, and misses). The 20 prefactors of desorption were 1.5 decades off, mostly too high, which only just passes, but is no better than guessing one value for all. The 16 free-energy barriers to a first reaction on metals were 26% off, mostly too low, which misses (rev-vdW-DF2 was 26% off, mostly too low, and misses). The 14 free-energy barriers to a layer's decomposition on metals were 51% off, mostly too high, which misses, and is no better than guessing one value for all (rev-vdW-DF2 was 50% off, and misses). The worst was four times too high, in a perfect layer that left its fragments no free site, and 3 more layers gave no value. The 10 chances that a precursor reacts at a collision were 4.2 decades off, too high in 8, which misses, and is no better than guessing one value for all (rev-vdW-DF2 was 4.0 decades off, too high in 8, and misses). About half of those references are our estimates from the dose that saturates a face, whereas the calculation is for its best site. The 12 chances that H₂ or CH₄ reacts at a collision with a metal were 1.6 decades off, too high in 12, which passes (rev-vdW-DF2 was 1.0 decades off, too high in 10, and passes). The 43 full layers' densities were 27% off, which misses. On metals the outcome was right for 42 of 43 molecules that react on heating, and 18 of 27 that leave whole, which misses. Another 5 of its slowest cases hadn't ended. No rate was checked for a precursor of Mo, Ru or Hf, on a native oxide, or for any precursor on a layer.", "Of 30 random early layers that were searched again, twice as hard and from another seed, 28 (nine on conductors) were compared in r²SCAN+rVV10, as the other two had since been given another form. The full layer's count changed in 10 (36%), by one molecule in seven and by two in three, so its density is rough. At the same coverage the mean energy of adding moved by 0.05 eV on average (4% of its mean size), either way. The first molecule's moved by over 0.1 eV in five, and by 0.69 eV (32%) at most.", "This is one patch of 1.5 nm² of one glass, whose sites differ from each other and from other patches'. It has a hollow about 5 Å deep. All of its Mo is Mo(VI), where a real native oxide has lower oxides and the metal beneath it, which can take or give electrons.", "Every molecule takes one form, that of the first on the clean face, and counts only if it lies about as close to the face as that. Later reactions, such as further bonds to the face or cross-links, are left out, as are the barriers to adding each molecule. The cell holds a whole number of molecules, so the density comes in steps of 0.68 per nm². A real layer has disorder and gaps that so small a cell can't show.", "Energies are electronic ones, extrapolated to no smearing, with no zero-point, thermal or entropy terms and no spin–orbit coupling. They hold for this slab and coverage, and the slab's size wasn't varied for this case.", "These are calculated steps on ideal slabs, and no forecast of whether or where a film grows, even where the methods agree. A rule that we built on such steps called 22 of 50 published cases of selective deposition rightly (44%), where always saying “no selectivity” gets 25."], "doubts": ["Some of these results are doubtful; see the notes after them."], "coverages": {"about": "An energy of adding is the equation's, for each molecule that was added since the row before, and is negative where that is favourable. Heights are those of each molecule's top atom above the clean face's four highest heavy atoms. The hidden share and the widest opening (a circle's diameter) are of the molecules' van der Waals spheres, seen from straight above. The spacing is the mean distance to the nearest molecule's foot. Charges are Bader's, for each molecule's largest fragment. All but the energies are r²SCAN+rVV10's.", "in_order": [{"molecules": 0, "per_nm2": 0.0, "protons_on_the_face": {"O–H": 6}, "dipole_e_Å": 0.27, "levels_from_the_vacuum_eV": {"highest_filled": -8.36, "lowest_empty": -6.07}}, {"molecules": 1, "per_nm2": 0.7, "energy_of_adding_eV": {"r²SCAN+rVV10": -1.19, "rev-vdW-DF2": -1.15, "optB88-vdW": -1.31, "HSE06-D3(BJ)": -1.13, "ωB97M-V": -1.03}, "bonds_to_the_face": {"Si–O": {"for_each_molecule": 1.0, "mean_Å": 1.71}}, "heights_Å": [2.8], "spacing_Å": 13.0, "hidden_share": 0.2, "widest_opening_Å": 8.4, "charge_e": 0.93, "protons_on_the_face": {"O–H": 5}, "dipole_e_Å": 0.72, "levels_from_the_vacuum_eV": {"highest_filled": -7.75, "lowest_empty": -5.48}}, {"molecules": 2, "per_nm2": 1.4, "bonds_to_the_face": {"Si–O": {"for_each_molecule": 1.0, "mean_Å": 1.7}}, "heights_Å": [2.8, 3.5], "spacing_Å": 6.4, "hidden_share": 0.42, "widest_opening_Å": 6.5, "charge_e": 0.92, "protons_on_the_face": {"O–H": 4}, "dipole_e_Å": 1.1, "levels_from_the_vacuum_eV": {"highest_filled": -7.34, "lowest_empty": -4.93}}, {"molecules": 3, "per_nm2": 2.0, "bonds_to_the_face": {"Si–O": {"for_each_molecule": 1.0, "mean_Å": 1.7}}, "heights_Å": [2.6, 3.1, 3.6], "spacing_Å": 5.3, "hidden_share": 0.6, "widest_opening_Å": 5.7, "charge_e": 0.91, "protons_on_the_face": {"O–H": 3}, "dipole_e_Å": 1.2, "levels_from_the_vacuum_eV": {"highest_filled": -7.14, "lowest_empty": -4.82}}, {"molecules": 4, "per_nm2": 2.7, "is": "the full layer", "bonds_to_the_face": {"Si–O": {"for_each_molecule": 1.0, "mean_Å": 1.69}}, "heights_Å": [2.4, 2.9, 3.1, 3.1], "spacing_Å": 5.1, "hidden_share": 0.79, "widest_opening_Å": 2.3, "charge_e": 0.9, "protons_on_the_face": {"O–H": 2}, "dipole_e_Å": 1.48, "levels_from_the_vacuum_eV": {"highest_filled": -6.7, "lowest_empty": -4.41}}, {"molecules": 5, "per_nm2": 3.4, "is": "one more than the full layer", "bonds_to_the_face": {"Si–O": {"for_each_molecule": 1.0, "mean_Å": 1.68}}, "heights_Å": [2.5, 3.0, 3.1, 3.4, 4.6], "spacing_Å": 4.5, "hidden_share": 0.86, "widest_opening_Å": 2.0, "charge_e": 0.89, "protons_on_the_face": {"O–H": 1}, "dipole_e_Å": 1.63, "levels_from_the_vacuum_eV": {"highest_filled": -6.76, "lowest_empty": -4.08}}]}, "full_layer": {"criterion": "By our own criterion the layer is full once further molecules would each gain over 0.6 eV less than the first, on average. That includes 0.1 eV, as its first molecule lies deeper than in the separate calculation on the clean face. The rest is the least limit that we use.", "molecules": 4, "per_nm2": 2.7, "count_by_each_method_among_the_listed_coverages": {"r²SCAN+rVV10": 4, "rev-vdW-DF2": 4, "optB88-vdW": 4, "HSE06-D3(BJ)": 4, "ωB97M-V": 5}}, "values": [{"quantity": "the energy of adding the first molecule", "eV": {"r²SCAN+rVV10": -1.19, "rev-vdW-DF2": -1.15, "optB88-vdW": -1.31, "HSE06-D3(BJ)": -1.13, "ωB97M-V": -1.03}, "agreement": "The slab's 5 methods with dispersion agree on the sign, and span 0.28 eV, or 24% of r²SCAN+rVV10's value."}, {"quantity": "the mean energy of adding a molecule, up to the full layer", "eV": {"r²SCAN+rVV10": -0.91, "rev-vdW-DF2": -0.84, "optB88-vdW": -1.03, "HSE06-D3(BJ)": -0.92, "ωB97M-V": -0.85}, "agreement": "The slab's 5 methods with dispersion agree on the sign, and span 0.19 eV, or 21% of r²SCAN+rVV10's value."}], "notes": ["HSE06-D3(BJ)'s values are less sure, since the program warned of the clean slab, the cell with 1 molecule, the cell with 2 molecules, the cell with 3 molecules, the cell with 4 molecules, the cell with 5 molecules and the layer with a hole (dispersion reference change)."], "structure": {"about": "The full layer as r²SCAN+rVV10 relaxed it, in Å, without the hydrogens on carbon. The vacuum lies along +z.", "cell_in_the_plane": [[13.0, 0.0], [-6.5, 11.26]], "molecules": ["Si 0.08 7.96 18.28; C 0.06 9.50 19.32; C -0.16 6.41 19.27; C 1.61 7.84 17.25", "Si -4.78 8.54 18.79; C -5.59 9.96 19.70; C -6.00 7.22 18.30; C -3.52 7.78 19.92", "Si 10.29 0.81 19.00; C 8.62 1.45 18.48; C 10.11 -0.77 19.96; C 11.33 2.06 19.89", "Si 3.28 2.27 18.28; C 2.47 3.75 17.52; C 2.99 2.16 20.11; C 5.08 2.14 17.85"], "atoms_of_the_face_that_they_are_bonded_to": "O 2.55 0.87 17.64; O -1.22 8.17 17.22; O 11.13 0.42 17.60; O -3.96 9.19 17.48"}, "notes_on_the_results": {"doubts": ["D3's coefficients for Mo switch near these structures, by a step of about 0.17 eV for each such atom, so HSE06-D3(BJ)'s values are less sure."]}, "run_times": ["search for a layer's packing with the learned potential PET-MAD and D3(BJ), 6 runs (118 to 183 atoms): 380 to 852 s each on 32 vCPUs (AMD EPYC).", "r²SCAN+rVV10 relaxation, with the learned potential PET-MAD choosing the steps, 4 runs (105 to 141 atoms): 28 to 413 s each on 16 vCPUs (AMD EPYC).", "r²SCAN+rVV10 single point, with a search for lower electronic states, 9 runs (105 to 177 atoms): 270 to 460 s each on 16 vCPUs (AMD EPYC, Intel Xeon).", "anneals by molecular dynamics, and relaxations with a learned potential, and not DFT, 6 runs (117 to 177 atoms): 35 to 107 s each on one shared H100.", "r²SCAN+rVV10 start of a relaxation, with the learned potential PET-MAD choosing the steps, 30 runs (117 to 177 atoms): 70 to 384 s each on 16 vCPUs (AMD EPYC, Intel Xeon).", "r²SCAN+rVV10 relaxation of a molecule in the DFT code, with the learned potential PET-MAD choosing the steps, 2 runs (10 to 22 atoms): 41 to 44 s each on 8 vCPUs (AMD EPYC, Intel Xeon).", "r²SCAN+rVV10 single point of a molecule in the DFT code, with a search for lower electronic states, 2 runs (10 to 22 atoms): 40 to 49 s each on 8 vCPUs (AMD EPYC).", "search for a layer's weakest molecule with the learned potential PET-MAD and D3(BJ) (157 atoms): 133 s on 16 vCPUs (AMD EPYC).", "rev-vdW-DF2 single point, with a search for lower electronic states, 7 runs (105 to 165 atoms): 47 to 88 s each on 16 vCPUs (AMD EPYC).", "optB88-vdW single point, with a search for lower electronic states, 7 runs (105 to 165 atoms): 57 to 147 s each on 16 vCPUs (AMD EPYC, Intel Xeon).", "HSE06-D3(BJ) single point, with a search for lower electronic states, 7 runs (105 to 165 atoms): 20 to 25 s each on one H200.", "ωB97M-V single point, with a search for lower electronic states, 7 runs (105 to 165 atoms): 49 to 64 s each on one H200.", "rev-vdW-DF2 single point of a molecule in the DFT code, with a search for lower electronic states, 2 runs (10 to 22 atoms): 26 to 35 s each on 8 vCPUs (AMD EPYC, Intel Xeon).", "optB88-vdW single point of a molecule in the DFT code, with a search for lower electronic states, 2 runs (10 to 22 atoms): 25 to 32 s each on 8 vCPUs (AMD EPYC, Intel Xeon).", "HSE06-D3(BJ) single point of a molecule in the DFT code, with a search for lower electronic states (22 atoms): 11 s on one H200.", "ωB97M-V single point of a molecule in the DFT code, with a search for lower electronic states (22 atoms): 22 s on one H200.", "HSE06-D3(BJ) single point of a molecule in the DFT code, with a search for lower electronic states (10 atoms): 44 s on 8 vCPUs (Intel Xeon).", "ωB97M-V single point of a molecule in the DFT code, with a search for lower electronic states (10 atoms): 103 s on 8 vCPUs (Intel Xeon)."]}